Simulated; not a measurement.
{"series": "Core levels after a step on α-cristobalite SiO₂(101) with 4.9 single silanols per nm²: first HfL₄ binds at O–H and loses L as HL; and in this step AcOH replaces the grafted group's L with OAc, releasing HL", "what_changes": "the ligand L", "about": "These values are gathered from the members' own records, and the series may have further members that aren't given here. A pair of members is compared in the methods that have both. The methods disagree on it if two put it in opposite orders, each by more than any stated margin, and it's otherwise too close to tell if one is within that margin. Signs are counted likewise. A percentage is null where the mean size is within the margin. Agreement between methods doesn't show that they're right.", "quantities": [{"quantity": "Hf 4f7/2 binding energy from the clean face's vacuum level, in eV", "methods_and_checks": ["Plane-wave PAW DFT in VASP 6.6.1, as the difference of total energies with and without a core hole, corrected on a surface for the hole's periodic images. Each functional takes the same structure, which r²SCAN+rVV10 in our DFT code relaxed, mostly from a learned potential's proposal. Each element's binding energies are tied to one measured line, so the functionals' agreement on their size shows little, and it's their changes between members that test them. The runs have a frozen core, and on our test molecules r²SCAN's 2p shifts of Al, Si, P and S were on average 6 to 7% larger than all-electron PySCF's, by up to 0.6 eV, and some metals' were off by as large a share or more. A small shift whose initial- and final-state parts nearly cancel can be off by a larger one. A member with unlike atoms of an element gives the sort that its note names. Unless the quantity names an element, that atom can be of another element from one member to the next, as the one that binds comes first. Outside metals each face has its own zero, its vacuum level, so a change of binding energy between faces includes that of their potentials, and spectra wouldn't show it as it stands. Members can differ in their site and coverage, and their own records have the known errors."], "members": [{"member": "Cl", "note": "4f7/2 of Hf in C2H3Cl2HfO2, bonded to 2 O and 2 Cl, and to 2 O of the surface; its sort is unchecked against measurements", "r²SCAN": 23.25, "HSE06": 23.28, "PBEsol": 22.82}, {"member": "NEtMe", "note": "4f7/2 of Hf in C8H19HfN2O2, bonded to 2 N and 2 O, and to 2 O of the surface; its own record has a doubt; its sort is unchecked against measurements", "r²SCAN": 21.13, "HSE06": 21.14, "PBEsol": 20.78}], "agreement": {"margin": 0.1, "all methods": {"on_each_member's_sign": {"agree": 2, "disagree": 0}, "on_each_pair's_order": {"agree": 1, "disagree": 0}}, "HSE06 against r²SCAN": {"on_each_member's_sign": {"agree": 2, "disagree": 0}, "on_each_pair's_order": {"agree": 1, "disagree": 0}, "mean_difference": 0.02, "mean_absolute_difference_as_percent_of_the_mean_size": 0.1, "mean_absolute_difference_in_changes_between_members_as_percent_of_their_mean_size": 0.9}, "PBEsol against r²SCAN": {"on_each_member's_sign": {"agree": 2, "disagree": 0}, "on_each_pair's_order": {"agree": 1, "disagree": 0}, "mean_difference": -0.39, "mean_absolute_difference_as_percent_of_the_mean_size": 1.8, "mean_absolute_difference_in_changes_between_members_as_percent_of_their_mean_size": 3.8}}}, {"quantity": "O 1s binding energy from the clean face's vacuum level, in eV", "methods_and_checks": ["Plane-wave PAW DFT in VASP 6.6.1, as the difference of total energies with and without a core hole, corrected on a surface for the hole's periodic images. Each functional takes the same structure, which r²SCAN+rVV10 in our DFT code relaxed, mostly from a learned potential's proposal. Each element's binding energies are tied to one measured line, so the functionals' agreement on their size shows little, and it's their changes between members that test them. The runs have a frozen core, and on our test molecules r²SCAN's 2p shifts of Al, Si, P and S were on average 6 to 7% larger than all-electron PySCF's, by up to 0.6 eV, and some metals' were off by as large a share or more. A small shift whose initial- and final-state parts nearly cancel can be off by a larger one. A member with unlike atoms of an element gives the sort that its note names. Unless the quantity names an element, that atom can be of another element from one member to the next, as the one that binds comes first. Outside metals each face has its own zero, its vacuum level, so a change of binding energy between faces includes that of their potentials, and spectra wouldn't show it as it stands. Members can differ in their site and coverage, and their own records have the known errors."], "members": [{"member": "Cl", "note": "1s of O in C2H3Cl2HfO2, bonded to C and Hf; its sort is unchecked against measurements", "r²SCAN": 538.2, "HSE06": 538.23, "PBEsol": 538.2}, {"member": "NEtMe", "note": "1s of O in C8H19HfN2O2, bonded to C and Hf; its own record has a doubt; its sort is unchecked against measurements", "r²SCAN": 537.65, "HSE06": 537.68, "PBEsol": 537.66}], "agreement": {"margin": 0.1, "all methods": {"on_each_member's_sign": {"agree": 2, "disagree": 0}, "on_each_pair's_order": {"agree": 1, "disagree": 0}}, "HSE06 against r²SCAN": {"on_each_member's_sign": {"agree": 2, "disagree": 0}, "on_each_pair's_order": {"agree": 1, "disagree": 0}, "mean_difference": 0.03, "mean_absolute_difference_as_percent_of_the_mean_size": 0.0, "mean_absolute_difference_in_changes_between_members_as_percent_of_their_mean_size": 0.0}, "PBEsol against r²SCAN": {"on_each_member's_sign": {"agree": 2, "disagree": 0}, "on_each_pair's_order": {"agree": 1, "disagree": 0}, "mean_difference": 0.005, "mean_absolute_difference_as_percent_of_the_mean_size": 0.0, "mean_absolute_difference_in_changes_between_members_as_percent_of_their_mean_size": 1.8}}}, {"quantity": "C 1s binding energy from the clean face's vacuum level, in eV", "methods_and_checks": ["Plane-wave PAW DFT in VASP 6.6.1, as the difference of total energies with and without a core hole, corrected on a surface for the hole's periodic images. Each functional takes the same structure, which r²SCAN+rVV10 in our DFT code relaxed, mostly from a learned potential's proposal. Each element's binding energies are tied to one measured line, so the functionals' agreement on their size shows little, and it's their changes between members that test them. The runs have a frozen core, and on our test molecules r²SCAN's 2p shifts of Al, Si, P and S were on average 6 to 7% larger than all-electron PySCF's, by up to 0.6 eV, and some metals' were off by as large a share or more. A small shift whose initial- and final-state parts nearly cancel can be off by a larger one. A member with unlike atoms of an element gives the sort that its note names. Unless the quantity names an element, that atom can be of another element from one member to the next, as the one that binds comes first. Outside metals each face has its own zero, its vacuum level, so a change of binding energy between faces includes that of their potentials, and spectra wouldn't show it as it stands. Members can differ in their site and coverage, and their own records have the known errors."], "members": [{"member": "Cl", "note": "1s of C in C2H3Cl2HfO2, bonded to 2 O and C; its own record has a doubt; its sort is unchecked against measurements. Its energy was slow to settle, probably as electrons drifted into a level that the hole pulls down, so every functional's value may include some or all of that transfer.", "HSE06": 295.29, "PBEsol": 294.81}, {"member": "NEtMe", "note": "1s of C in C8H19HfN2O2, bonded to 2 H, N and C; its own record has a doubt; its sort is unchecked against measurements", "r²SCAN": 290.56, "HSE06": 290.59, "PBEsol": 290.56}]}, {"quantity": "shift from the substrate's own line, of a surface atom that the species has changed, in eV", "methods_and_checks": ["Plane-wave PAW DFT in VASP 6.6.1, as the difference of total energies with and without a core hole, corrected on a surface for the hole's periodic images. Each functional takes the same structure, which r²SCAN+rVV10 in our DFT code relaxed, mostly from a learned potential's proposal. Each element's binding energies are tied to one measured line, so the functionals' agreement on their size shows little, and it's their changes between members that test them. The runs have a frozen core, and on our test molecules r²SCAN's 2p shifts of Al, Si, P and S were on average 6 to 7% larger than all-electron PySCF's, by up to 0.6 eV, and some metals' were off by as large a share or more. A small shift whose initial- and final-state parts nearly cancel can be off by a larger one. A member with unlike atoms of an element gives the sort that its note names. Unless the quantity names an element, that atom can be of another element from one member to the next, as the one that binds comes first. Outside metals each face has its own zero, its vacuum level, so a change of binding energy between faces includes that of their potentials, and spectra wouldn't show it as it stands. Members can differ in their site and coverage, and their own records have the known errors."], "members": [{"member": "Cl", "note": "1s of surface O bonded to Si, and to Hf of the species; its sort is unchecked against measurements", "r²SCAN": -0.87, "HSE06": -0.88, "PBEsol": -0.82}, {"member": "NEtMe", "note": "1s of surface O bonded to Si, and to Hf of the species; its own record has a doubt; its sort is unchecked against measurements", "r²SCAN": -1.67, "HSE06": -1.67, "PBEsol": -1.61}], "agreement": {"margin": 0.1, "all methods": {"on_each_member's_sign": {"agree": 2, "disagree": 0}, "on_each_pair's_order": {"agree": 1, "disagree": 0}}, "HSE06 against r²SCAN": {"on_each_member's_sign": {"agree": 2, "disagree": 0}, "on_each_pair's_order": {"agree": 1, "disagree": 0}, "mean_difference": -0.005, "mean_absolute_difference_as_percent_of_the_mean_size": 0.4, "mean_absolute_difference_in_changes_between_members_as_percent_of_their_mean_size": 1.3}, "PBEsol against r²SCAN": {"on_each_member's_sign": {"agree": 2, "disagree": 0}, "on_each_pair's_order": {"agree": 1, "disagree": 0}, "mean_difference": 0.055, "mean_absolute_difference_as_percent_of_the_mean_size": 4.3, "mean_absolute_difference_in_changes_between_members_as_percent_of_their_mean_size": 1.2}}}]}